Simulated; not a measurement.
{"formula": "SnO2", "space_group": "Pnma", "property": "orbital make-up of the electronic states", "method": {"name": "r²SCAN, with Löwdin's projections of the states", "program": "our DFT code", "known_error": "In our tests on 61 crystals, our DFT code and VASP agreed within 0.05 eV on a centre and 1 point on a share nine times in ten, but another choice of orbitals often changes a share by 10 to 60% of itself, and typically moves a centre by 0.1 eV, or by 0.3 for an early metal's d and 0.7 for a metal's p."}, "notes": ["Our DFT code projects the states on free atoms' orbitals, made orthogonal by Löwdin's method, and our own script averages over energy, so counts and shares are approximate.", "A shell's centre is the mean energy of the middle 80% of its filled states, over all its element's atoms, and its marks are the means around their 10% and 90% points. Its count includes its share of the bonds, so a formally empty shell has one too.", "What a shell has below the lowest energy that is counted, as in the 2s bands of N, O and F, is left out, so its count can be short.", "Energies are from the valence-band top, and states are counted down to −12 eV, or −17 for Sn 5s. A shell may have gaps between its marks, so its centre is a mean and needn't be a level. Weight in a distant band can pull a mark far out, and the centre too.", "The shares of the highest filled and the lowest empty state are means over any states that are degenerate with them. Those within 0.3 eV can differ, since a flatter band nearby can outweigh that state.", "The rest of the states lies in shells that aren't named, such as most elements' outer s, or in no orbital, as between the atoms.", "These states are calculated without spin–orbit coupling, which would split Sn 5p.", "The remaining notes are on the crystal's structure and ground state.", "The gap of an oxide of Zn, Cd, In or tetravalent Sn in r²SCAN is often half the real one."], "structure": {"cell": {"a": 9.169, "b": 3.186, "c": 11.218}, "sites": [["Sn", "4c", 0.0593, 0.25, 0.1148], ["Sn", "4c", 0.0798, 0.25, 0.6058], ["O", "4c", 0.0752, 0.25, 0.9272], ["O", "4c", 0.2986, 0.25, 0.6481], ["O", "4c", 0.3838, 0.25, 0.9913], ["O", "4c", 0.4774, 0.25, 0.2148]], "relaxed_in": "r²SCAN", "starting_structure": "a calculated one from the Materials Project"}, "values": {"filled_shells": {"Sn 5s": {"electrons_per_atom": 0.7, "centre_eV": -6.29, "lower_mark_eV": -7.5, "upper_mark_eV": -4.3}, "Sn 5p": {"electrons_per_atom": 0.9, "centre_eV": -3.56, "lower_mark_eV": -4.9, "upper_mark_eV": -1.9}, "O 2p": {"electrons_per_atom": 5.0, "centre_eV": -2.21, "lower_mark_eV": -5.4, "upper_mark_eV": -0.4}}, "shares_within_0.3_eV_of_the_valence_band_top_percent": {"O 2p": 97, "the rest": 2}, "shares_within_0.3_eV_of_the_conduction_band_bottom_percent": {"Sn 5s": 57, "O 2p": 16, "Sn 5p": 5, "the rest": 22}, "shares_of_the_highest_filled_state_percent": {"O 2p": 98, "the rest": 2}, "shares_of_the_lowest_empty_state_percent": {"Sn 5s": 60, "O 2p": 13, "Sn 5p": 4, "the rest": 23}}, "ground_state": {"method": "r²SCAN", "program": "our DFT code", "energy_above_hull_meV_per_atom": 123, "magnetic_order": "none"}, "notes_on_the_results": {"notes": ["The remaining notes are on the crystal's structure and ground state.", "The crystal lies 123 meV per atom above another structure of this formula, one from the Materials Project in space group P4_2/mnm."]}, "run_times": {"this_property": ["Our DFT code, r²SCAN single point with density of states (24 atoms, 72 k-points, 510-point k-mesh for the density of states): 49 s on 16 vCPUs (Intel Xeon)."]}}